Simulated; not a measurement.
{"formula": "Cs2ZrIBr5", "space_group": "I4mm", "property": "spin–orbit splittings at the band edges", "method": {"name": "r²SCAN with spin–orbit coupling", "program": "dft", "known_error": "In our tests on 11 semiconductors with no atom heavier than tellurium, r²SCAN's split-off energies were typically 5% under the measured ones (in Carrier and Wei, arXiv:cond-mat/0403409), while its gaps are usually too narrow, and its spin splittings have had only one test against measurement (Sakano et al., arXiv:1205.3005)."}, "notes": ["The bands, and so the gap, were made self-consistent with spin–orbit coupling, with no atom moved.", "Coordinates of k are in the reciprocal axes of the conventional cell.", "The remaining notes are on the crystal's structure and ground state.", "The gap of a halide in r²SCAN+rVV10 is typically 25 to 35% too narrow, by our tests.", "With spin–orbit coupling a gap in r²SCAN+rVV10 is usually too narrow, so it needn't be nearer the real one than the gap without."], "caution": "Some of these results are doubtful; see the notes after them.", "structure": {"cell": {"a": 7.752, "c": 10.943}, "sites": [["Cs", "4b", 0, 0.5, 0], ["Zr", "2a", 0, 0, 0.2469], ["I", "2a", 0, 0, 0.51], ["Br", "2a", 0, 0, 0.0067], ["Br", "8c", 0.2399, 0.2399, 0.2515]], "relaxed_in": "r²SCAN+rVV10", "starting_structure": "a calculated one from the Alexandria database"}, "values": {"r²SCAN_gap_without_the_coupling_eV": 2.56, "r²SCAN_gap_with_the_coupling_eV": 2.32, "valence_top_at": "Γ", "conduction_bottom_at": "zone-boundary point k = (0.5, 0.5, 0)", "valence_spin_splitting_meV": 0, "valence_spin_splitting_coefficient_α_eV_Å": "under 0.05", "conduction_spin_splitting_meV": 0, "conduction_spin_splitting_coefficient_α_eV_Å": "under 0.05"}, "ground_state": {"method": "r²SCAN+rVV10", "program": "dft", "energy_above_hull_meV_per_atom": 7, "magnetic_order": "none"}, "notes_on_the_results": {"notes": ["Without the coupling, the valence edge at Γ has three levels within 341 meV. With it, the second pair of levels there lies 225 meV lower than the first, and the third 662 meV lower. The closest fit to one threefold level has a split-off energy of 463 meV. That doesn't count as a value, since levels so far apart may be unrelated, and fit by chance.", "Without the coupling, the conduction edge isn't a threefold level that lies clear of the other bands, so it gets no split-off energy.", "Spins at the valence edge: the band's two branches lie within 1 meV of each other. Near Γ they have no splitting that is linear in k, or one with a coefficient under 0.05 eV Å. The fit gives about 0.027, which is too small to be resolved here.", "Spins at the conduction edge: the band's two branches lie within 1 meV of each other. Near the zone-boundary point k = (0.5, 0.5, 0) they have no splitting that is linear in k, or one with a coefficient under 0.05 eV Å. The fit gives about 0.014, which is too small to be resolved here."]}, "run_times": {"this_property": ["r²SCAN single point, 2 runs (9 atoms): 13 s (3×3×3 k-mesh) and 17 s (5×5×5 k-mesh) on 4 vCPUs (Intel Xeon).", "r²SCAN single point with band energies, 2 runs (9 atoms, 3×3×3 k-mesh): 20 s (bands at 15 k-points) and 23 s (bands at 38 k-points) on 4 vCPUs (Intel Xeon).", "r²SCAN+SOC single point with band energies (9 atoms, 3×3×3 k-mesh, with a search for the band edges over many further k-points): 38 s on 16 vCPUs (Intel Xeon).", "Together these used 15 vCPU-minutes."]}}